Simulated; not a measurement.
{"series": "Ions by the loss of H from MH3(C2H4), in the gas", "what_changes": "the central atom, M", "about": "These values are gathered from the members' own records, and the series may have further members that aren't given here. A pair of members is compared in the methods that have both. The methods disagree on it if two put it in opposite orders, each by more than any stated margin, and it's otherwise too close to tell if one is within that margin. Signs are counted likewise. A percentage is null where the mean size is within the margin. Agreement between methods doesn't show that they're right.", "quantities": [{"quantity": "the threshold at 0 K of dissociative attachment, with the electron on what is lost, in eV", "methods_and_checks": ["A threshold is the least energy that an electron has to bring for the parts at rest, with no barrier or resonance calculated, and a negative one means that the step gives out energy. Single points in PySCF, in a triple-zeta basis with diffuse functions (quadruple zeta for CCSD(T)), on ωB97X-D3(BJ) structures, with a shared spin–orbit shift and, unless the value is vertical, zero-point energy. A member may never have been made. Each ion has the lowest form that any start reached. Other isomers weren't searched for, and may lie lower. Thresholds of attachment aren't checked against measurements."], "members": [{"member": "e⁻ + AlH3(C2H4) → AlH2(C2H4) + H⁻", "ωB97M-V": 2.1, "PBE0-D3(BJ)": 2.02, "r²SCAN-D4": 1.93, "B2GP-PLYP-D3(BJ)": 2.29, "CCSD(T)": 2.18}, {"member": "e⁻ + GaH3(C2H4) → GaH2(C2H4) + H⁻", "ωB97M-V": 2.23, "PBE0-D3(BJ)": 2.16, "r²SCAN-D4": 2.1, "B2GP-PLYP-D3(BJ)": 2.4, "CCSD(T)": 2.29}, {"member": "e⁻ + InH3(C2H4) → InH2(C2H4) + H⁻", "ωB97M-V": 2.27, "PBE0-D3(BJ)": 2.19, "r²SCAN-D4": 2.12, "B2GP-PLYP-D3(BJ)": 2.41, "CCSD(T)": 2.31}], "agreement": {"margin": 0.05, "all methods": {"on_each_member's_sign": {"agree": 3, "disagree": 0}, "on_each_pair's_order": {"agree": 2, "disagree": 0, "too_close_to_tell": 1}}, "PBE0-D3(BJ) against ωB97M-V": {"on_each_member's_sign": {"agree": 3, "disagree": 0}, "on_each_pair's_order": {"agree": 2, "disagree": 0, "too_close_to_tell": 1}, "mean_difference": -0.0767, "mean_absolute_difference_as_percent_of_the_mean_size": 3.5, "mean_absolute_difference_in_changes_between_members_as_percent_of_their_mean_size": 5.9}, "r²SCAN-D4 against ωB97M-V": {"on_each_member's_sign": {"agree": 3, "disagree": 0}, "on_each_pair's_order": {"agree": 2, "disagree": 0, "too_close_to_tell": 1}, "mean_difference": -0.15, "mean_absolute_difference_as_percent_of_the_mean_size": 6.8, "mean_absolute_difference_in_changes_between_members_as_percent_of_their_mean_size": 23.5}, "B2GP-PLYP-D3(BJ) against ωB97M-V": {"on_each_member's_sign": {"agree": 3, "disagree": 0}, "on_each_pair's_order": {"agree": 2, "disagree": 0, "too_close_to_tell": 1}, "mean_difference": 0.167, "mean_absolute_difference_as_percent_of_the_mean_size": 7.6, "mean_absolute_difference_in_changes_between_members_as_percent_of_their_mean_size": 29.4}, "CCSD(T) against ωB97M-V": {"on_each_member's_sign": {"agree": 3, "disagree": 0}, "on_each_pair's_order": {"agree": 2, "disagree": 0, "too_close_to_tell": 1}, "mean_difference": 0.06, "mean_absolute_difference_as_percent_of_the_mean_size": 2.7, "mean_absolute_difference_in_changes_between_members_as_percent_of_their_mean_size": 23.5}}}, {"quantity": "the threshold at 0 K of dissociative ionisation, in eV", "methods_and_checks": ["A threshold is the least energy that an electron has to bring for the parts at rest, with no barrier or resonance calculated, and a negative one means that the step gives out energy. Single points in PySCF, in a triple-zeta basis with diffuse functions (quadruple zeta for CCSD(T)), on ωB97X-D3(BJ) structures, with a shared spin–orbit shift and, unless the value is vertical, zero-point energy. A member may never have been made. Each ion has the lowest form that any start reached. Other isomers weren't searched for, and may lie lower. The check that follows covers only the members that are marked as within it. On 16 measured thresholds of dissociative ionisation (of halomethanes, three hydrides and three carbonyls), ωB97M-V is off by a mean of 0.25 eV (2.1%), which passes the limit of 3% that was set beforehand, as do its trends."], "members": [{"member": "e⁻ + AlH3(C2H4) → AlH2(C2H4)⁺ + H + 2 e⁻", "ωB97M-V": 9.61, "PBE0-D3(BJ)": 9.54, "r²SCAN-D4": 9.63, "B2GP-PLYP-D3(BJ)": 9.55, "CCSD(T)": 9.68}, {"member": "e⁻ + GaH3(C2H4) → GaH2(C2H4)⁺ + H + 2 e⁻", "ωB97M-V": 9.5, "PBE0-D3(BJ)": 9.41, "r²SCAN-D4": 9.54, "B2GP-PLYP-D3(BJ)": 9.42, "CCSD(T)": 9.57}, {"member": "e⁻ + InH3(C2H4) → InH2(C2H4)⁺ + H + 2 e⁻", "ωB97M-V": 9.11, "PBE0-D3(BJ)": 8.99, "r²SCAN-D4": 9.1, "B2GP-PLYP-D3(BJ)": 8.98, "CCSD(T)": 9.13}], "agreement": {"margin": 0.05, "all methods": {"on_each_member's_sign": {"agree": 3, "disagree": 0}, "on_each_pair's_order": {"agree": 3, "disagree": 0}}, "PBE0-D3(BJ) against ωB97M-V": {"on_each_member's_sign": {"agree": 3, "disagree": 0}, "on_each_pair's_order": {"agree": 3, "disagree": 0}, "mean_difference": -0.0933, "mean_absolute_difference_as_percent_of_the_mean_size": 1.0, "mean_absolute_difference_in_changes_between_members_as_percent_of_their_mean_size": 10.0}, "r²SCAN-D4 against ωB97M-V": {"on_each_member's_sign": {"agree": 3, "disagree": 0}, "on_each_pair's_order": {"agree": 3, "disagree": 0}, "mean_difference": 0.0167, "mean_absolute_difference_as_percent_of_the_mean_size": 0.2, "mean_absolute_difference_in_changes_between_members_as_percent_of_their_mean_size": 10.0}, "B2GP-PLYP-D3(BJ) against ωB97M-V": {"on_each_member's_sign": {"agree": 3, "disagree": 0}, "on_each_pair's_order": {"agree": 3, "disagree": 0}, "mean_difference": -0.09, "mean_absolute_difference_as_percent_of_the_mean_size": 1.0, "mean_absolute_difference_in_changes_between_members_as_percent_of_their_mean_size": 14.0}, "CCSD(T) against ωB97M-V": {"on_each_member's_sign": {"agree": 3, "disagree": 0}, "on_each_pair's_order": {"agree": 3, "disagree": 0}, "mean_difference": 0.0533, "mean_absolute_difference_as_percent_of_the_mean_size": 0.6, "mean_absolute_difference_in_changes_between_members_as_percent_of_their_mean_size": 10.0}}}, {"quantity": "the threshold at 0 K of dissociative attachment, with the electron on what remains, in eV", "methods_and_checks": ["A threshold is the least energy that an electron has to bring for the parts at rest, with no barrier or resonance calculated, and a negative one means that the step gives out energy. Single points in PySCF, in a triple-zeta basis with diffuse functions (quadruple zeta for CCSD(T)), on ωB97X-D3(BJ) structures, with a shared spin–orbit shift and, unless the value is vertical, zero-point energy. A member may never have been made. Each ion has the lowest form that any start reached. Other isomers weren't searched for, and may lie lower. Thresholds of attachment aren't checked against measurements."], "members": [{"member": "e⁻ + AlH3(C2H4) → AlH2(C2H4)⁻ + H", "ωB97M-V": 1.4, "PBE0-D3(BJ)": 1.26, "r²SCAN-D4": 1.28, "B2GP-PLYP-D3(BJ)": 1.42, "CCSD(T)": 1.38}, {"member": "e⁻ + GaH3(C2H4) → GaH2(C2H4)⁻ + H", "ωB97M-V": 1.74, "PBE0-D3(BJ)": 1.59, "r²SCAN-D4": 1.63, "B2GP-PLYP-D3(BJ)": 1.72, "CCSD(T)": 1.67}, {"member": "e⁻ + InH3(C2H4) → InH2(C2H4)⁻ + H", "ωB97M-V": 1.87, "PBE0-D3(BJ)": 1.72, "r²SCAN-D4": 1.72, "B2GP-PLYP-D3(BJ)": 1.78, "CCSD(T)": 1.8}], "agreement": {"margin": 0.05, "all methods": {"on_each_member's_sign": {"agree": 3, "disagree": 0}, "on_each_pair's_order": {"agree": 3, "disagree": 0}}, "PBE0-D3(BJ) against ωB97M-V": {"on_each_member's_sign": {"agree": 3, "disagree": 0}, "on_each_pair's_order": {"agree": 3, "disagree": 0}, "mean_difference": -0.147, "mean_absolute_difference_as_percent_of_the_mean_size": 8.8, "mean_absolute_difference_in_changes_between_members_as_percent_of_their_mean_size": 2.1}, "r²SCAN-D4 against ωB97M-V": {"on_each_member's_sign": {"agree": 3, "disagree": 0}, "on_each_pair's_order": {"agree": 3, "disagree": 0}, "mean_difference": -0.127, "mean_absolute_difference_as_percent_of_the_mean_size": 7.6, "mean_absolute_difference_in_changes_between_members_as_percent_of_their_mean_size": 8.5}, "B2GP-PLYP-D3(BJ) against ωB97M-V": {"on_each_member's_sign": {"agree": 3, "disagree": 0}, "on_each_pair's_order": {"agree": 3, "disagree": 0}, "mean_difference": -0.03, "mean_absolute_difference_as_percent_of_the_mean_size": 2.6, "mean_absolute_difference_in_changes_between_members_as_percent_of_their_mean_size": 23.4}, "CCSD(T) against ωB97M-V": {"on_each_member's_sign": {"agree": 3, "disagree": 0}, "on_each_pair's_order": {"agree": 3, "disagree": 0}, "mean_difference": -0.0533, "mean_absolute_difference_as_percent_of_the_mean_size": 3.2, "mean_absolute_difference_in_changes_between_members_as_percent_of_their_mean_size": 10.6}}}]}